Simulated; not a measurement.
{"formula": "Ni3FeSe8", "space_group": "C2/m", "property": "Bader charges", "method": {"name": "r²SCAN+rVV10, with Bader's analysis of the density", "program": "our DFT code", "known_error": "In our tests on over 100 crystals, our DFT code's and VASP's mean charges of an element differed by 0.01 e in the median, and by about 0.3 e at most, in perchlorates, where our DFT code's match a calculation with all the electrons."}, "notes": ["A Bader charge is not an oxidation state: in a salt it's usually smaller, and in an alloy it also counts how the atoms share the space.", "Our own script averages the atoms' charges, and gives any maximum of the density on a bond between two like atoms of a non-metal or metalloid to those atoms.", "Electrons between the atoms, as in an electride, count as an atom's unless the density has a maximum there.", "The remaining notes are on the crystal's structure and ground state.", "Without a U, r²SCAN+rVV10 can turn an insulating sulfide or selenide with moments into a metal, as r²SCAN did GaV₄S₈ in our tests, though most such metals had no gap in HSE06 either.", "r²SCAN+rVV10 can give a metal moments that are too large, or that the real one lacks, and can choose the wrong order."], "caution": "The crystal's structure or ground state is in some doubt; see the notes after the results.", "structure": {"cell": {"a": 12.234, "b": 7.068, "c": 5.101, "beta": 89.58}, "sites": [["Ni", "2a", 0, 0, 0], ["Ni", "4e", 0.25, 0.25, 0], ["Fe", "2b", 0, 0.5, 0], ["Se", "4i", 0.1659, 0, 0.2353], ["Se", "4i", 0.3343, 0, 0.7548], ["Se", "8j", 0.0843, 0.2511, 0.7545]], "relaxed_in": "r²SCAN+rVV10", "starting_structure": "a calculated one from the Alexandria database"}, "values": {"mean_charges_e": {"Ni": 0.49, "Fe": 0.81, "Se": -0.28}, "mean_basin_volumes_Å3": {"Ni": 10.4, "Fe": 10.1, "Se": 22.4}}, "ground_state": {"method": "r²SCAN+rVV10", "program": "our DFT code", "energy_above_hull_meV_per_atom": 33, "magnetic_order": "antiferromagnetic"}, "notes_on_the_results": {"notes": ["The remaining notes are on the crystal's structure and ground state.", "The crystal's relaxation moved far from the starting structure.", "The crystal's structure is within 0.1 Å of space group P-3m1."]}, "run_times": {"this_property": ["Our DFT code, r²SCAN+rVV10 single point with Bader charges (24 atoms, 240 k-points, spin-polarised): 3.4 min on 16 vCPUs (AMD EPYC)."]}}